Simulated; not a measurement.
{"material": "AlN with In on 33.3% of the cation sites, as a (0001) film at +3% biaxial strain", "wanted": "its permittivity, stiffness and piezoelectric constants", "series": ["AlN with 16 X on cation sites, in a cell of 48 formula units, as a film at +3% strain: the element X changes", "AlN with n In on cation sites, in a cell of 48 formula units, as a film at +3% strain: the number n changes", "AlN with 16 In on cation sites, in a cell of 48 formula units, as a film: the strain changes"], "method": "Plane-wave PAW DFT in our DFT code, at 0 K, in a neutral periodic cell of 48 formula units, Al32In16N48, with a smooth cutoff centred at 570 eV (510 in HSE06). Structures were searched with the learned potential PET-MAD, and relaxed on the forces of r²SCAN+rVV10. The cations are in one fixed quasi-random arrangement. The film is a bulk cell with no surfaces, whose plane is held at this strain from the same composition's stress-free wurtzite phase (positive is tensile). Its height is free. Values in r²SCAN, PBEsol and LDA are each relaxed again in that functional, on its own lattice. Gaps are between the last filled and the first empty level on four k-points that include Γ, after a search for lower electronic states, and HSE06's are on the r²SCAN+rVV10 structures. Optical permittivities and Born charges are by perturbation theory, on k-points that our DFT code refines. The ions' harmonic response, the stiffness and the Berry phases are by finite differences on the k-point (¼, ¼, ¼).", "definitions": "Permittivities are relative and at fixed strain, stiffnesses are at fixed field, and piezoelectric constants are the proper ones. All are those of one domain, with no part from moving walls, hopping defects or a change of phase. Axis 3 is c, from a cation to the anion that it bonds along c, and the tensors are averaged about it. d33f = e33/C33 and e31f = e31 − e33·C13/C33 are a clamped film's, kt² = e33²/(e33² + ε₀·ε33·C33), and the sound speed is the longitudinal one at open circuit. Stiffnesses are the slopes of the stress in the strained state, and C13 is that of σ3. The effective polar frequency is that at which one vibration with all the Born charges' strength would give the ions' part of the permittivity. The shifts are means along axis 3, for a field or a strain along it, and linearity is tested only there. Coordinations are Hoppe's effective ones.", "known_errors": ["Mean errors of r²SCAN+rVV10 against measurements at room temperature, with marks that were set beforehand: undoped wurtzites' stiffness, 5% on 15 values (mark 10%); undoped wurtzites' piezoelectric constants, 17% on 6 values (mark 20%); undoped wurtzites' static permittivity, 8% on 5 values (mark 15%); AlScN's stiffness, 5% on 14 values (mark 10%) and 8% on 6 changes with doping (mark 50%); AlScN's piezoelectric constants e, 10% on 11 values (mark 20%) and 22% on 2 changes with doping (mark 50%); AlScN's piezoelectric constants d, 13% on 7 values (mark 30%); d33 in wurtzite alloys other than AlScN, 57% on 4 values (mark 30%), which misses; their gain in d33, 37% on 6 changes with doping (mark 50%); AlN alloys' coupling, 36% on 7 values (mark 30%) and 65% on 2 changes with doping (mark 50%), which misses; AlN alloys' sound speed, 6% on 5 values (mark 7%) and 20% on 3 changes with doping (mark 50%); AlN alloys' static permittivity, 19% on 8 values (mark 20%); wurtzites' optical permittivity, 12% on 11 values (mark 10%) and 37% on 5 changes with doping (mark 50%), which misses.", "For AlN and its alloys alone, the sizes were off by these amounts: static permittivity −35 to +15% (9 values); constants e −13 to +24% (14 values); constants d −22 to +28% (9 values); coupling −4 to +94% (7 values); stiffness −16 to +14% (19 values); optical permittivity −6 to −3% (3 values).", "Most alloys' measured values are films' or resonators', and laboratories differ by up to about half, so that error may not all be the method's. Strained films, GaN's piezoelectric constants and hosts other than AlN, GaN and ZnO weren't checked against measurements.", "Against denser k-meshes, in three alloys, the semilocal permittivities, stiffnesses and e33 moved by 0.2% at most, and the shears' e by under 2%.", "In 8 polar cells VASP, along our DFT code's patterns of shifts, differed on average by 12.6% in the ions' part of ε33, 1.2% in e33 and 0.3% in C33.", "In 12 nitride alloys, the standard deviation between two or three quasi-random arrangements was 0 to 8% in e33, 1 to 12% in d33f and 0 to 5% in ε33."], "phases": {"wurtzite": {"static_permittivity_33": {"r²SCAN+rVV10": 11.22, "r²SCAN": 11.24, "PBEsol": 12.04, "LDA": 11.61}, "static_permittivity_11": {"r²SCAN+rVV10": 9.83, "r²SCAN": 9.9, "PBEsol": 10.48, "LDA": 10.13}, "optical_permittivity_33": {"r²SCAN+rVV10": 5.31, "r²SCAN": 5.29, "PBEsol": 5.88, "LDA": 5.69}, "optical_permittivity_11": {"r²SCAN+rVV10": 5.17, "r²SCAN": 5.15, "PBEsol": 5.66, "LDA": 5.5}, "e33_C_per_m2": {"r²SCAN+rVV10": 1.87, "r²SCAN": 1.81, "PBEsol": 1.87, "LDA": 1.93}, "e31_C_per_m2": {"r²SCAN+rVV10": -0.42, "r²SCAN": -0.39, "PBEsol": -0.43, "LDA": -0.46}, "e15_C_per_m2": {"r²SCAN+rVV10": -0.21, "r²SCAN": -0.19, "PBEsol": -0.22, "LDA": -0.25}, "d33f_pm_per_V": {"r²SCAN+rVV10": 7.1, "r²SCAN": 6.87, "PBEsol": 7.56, "LDA": 7.38}, "e31f_C_per_m2": {"r²SCAN+rVV10": -1.13, "r²SCAN": -1.05, "PBEsol": -1.15, "LDA": -1.21}, "thickness_coupling_kt2_percent": {"r²SCAN+rVV10": 11.8, "r²SCAN": 11.1, "PBEsol": 11.7, "LDA": 12.2}, "C33_GPa": {"r²SCAN+rVV10": 264, "r²SCAN": 264, "PBEsol": 248, "LDA": 262}, "C11_GPa": {"r²SCAN+rVV10": 285, "r²SCAN": 283, "PBEsol": 268, "LDA": 282}, "C12_GPa": {"r²SCAN+rVV10": 94, "r²SCAN": 91, "PBEsol": 90, "LDA": 96}, "C13_GPa": {"r²SCAN+rVV10": 99, "r²SCAN": 96, "PBEsol": 95, "LDA": 101}, "C44_GPa": {"r²SCAN+rVV10": 96, "r²SCAN": 96, "PBEsol": 89, "LDA": 92}, "sound_speed_along_c_km_per_s": {"r²SCAN+rVV10": 7.96, "r²SCAN": 7.95, "PBEsol": 7.73, "LDA": 7.86}, "gap_eV": {"r²SCAN+rVV10": 2.17, "r²SCAN": 2.18, "PBEsol": 1.7, "LDA": 1.87, "HSE06": 2.92}, "lattice_constants_A": {"r²SCAN+rVV10": [3.339, 5.121], "r²SCAN": [3.345, 5.133], "PBEsol": [3.344, 5.13], "LDA": [3.316, 5.089]}, "what_explains_them_in_r²SCAN+rVV10": {"c_over_a": 1.534, "mean_u": 0.3891, "least_and_most_buckling_of_a_column_A": [0.37, 0.68], "volume_per_cation_site_A3": 24.72, "density_g_per_cm3": 4.72, "by_element": {"Al": {"coordination": 4.0, "bond_A": 1.935, "bader_charge_e": 2.49, "born_charge_11_33_e": [2.6, 2.72], "shift_against_N_pm_per_MV_per_cm": 0.24, "shift_against_N_pm_per_percent_of_strain": 0.98}, "In": {"coordination": 4.0, "bond_A": 2.158, "bader_charge_e": 1.55, "born_charge_11_33_e": [2.73, 2.99], "shift_against_N_pm_per_MV_per_cm": 0.36, "shift_against_N_pm_per_percent_of_strain": 1.78}, "N": {"coordination": 3.7, "bond_A": 1.979, "bader_charge_e": -2.17, "born_charge_11_33_e": [-2.64, -2.81]}}, "mean_stress_in_the_plane_GPa": 10.4, "effective_polar_frequency_11_33_per_cm": [542, 511], "ions'_part_of_the_permittivity_33": {"linear": 5.9, "between fields of ±1 MV/cm": 5.9}, "with_the_ions_clamped": {"e33_C_per_m2": -0.44, "C33_GPa": 374}, "ions'_part_of_e33_C_per_m2": {"linear": 2.32, "between strains of ±0.5%": 2.32}}}}, "changes": {"from": "AlN with In on 33.3% of the cation sites, as a (0001) film at 0% biaxial strain", "the wurtzite phase's static permittivity along c": {"r²SCAN+rVV10": 0.79, "r²SCAN": 0.75, "PBEsol": 0.9, "LDA": 0.86, "methods_agree_on_the_sign": "yes"}, "the wurtzite phase's e33, in C/m²": {"r²SCAN+rVV10": 0.56, "r²SCAN": 0.55, "PBEsol": 0.57, "LDA": 0.58, "methods_agree_on_the_sign": "yes"}, "the wurtzite phase's d33 with its plane clamped, in pm/V": {"r²SCAN+rVV10": 3.17, "r²SCAN": 3.08, "PBEsol": 3.42, "LDA": 3.3, "methods_agree_on_the_sign": "yes"}, "the wurtzite phase's thickness coupling kt², in %": {"r²SCAN+rVV10": 6.5, "r²SCAN": 6.2, "PBEsol": 6.5, "LDA": 6.7, "methods_agree_on_the_sign": "yes"}, "the wurtzite phase's C33, in GPa": {"r²SCAN+rVV10": -69, "r²SCAN": -67, "PBEsol": -66, "LDA": -70, "methods_agree_on_the_sign": "yes"}}, "r²SCAN+rVV10_structure_of_the_wurtzite_phase": {"cell_A": [[10.017, 0.0, 0.0], [0.0, 11.566, 0.0], [0.0, 0.0, 10.242]], "fractional_positions": {"Al": "0.9976 0.0095 0.9991; 0.1629 0.2454 0.0009; 0.9967 0.1601 0.2493; 0.9932 0.0079 0.5020; 0.1542 0.2519 0.5017; 0.9944 0.1683 0.7502; 0.1591 0.4122 0.7521; 0.9942 0.6732 0.2618; 0.1567 0.9252 0.2540; 0.9908 0.4967 0.5104; 0.9930 0.6678 0.7437; 0.1569 0.9209 0.7511; 0.3316 0.1674 0.2581; 0.5066 0.4102 0.2539; 0.5102 0.2493 0.4917; 0.3379 0.4950 0.0032; 0.5041 0.7462 0.9966; 0.5078 0.9203 0.2579; 0.5141 0.7519 0.5066; 0.5069 0.9126 0.7453; 0.8328 0.2464 0.9946; 0.6711 0.1614 0.2589; 0.6743 0.9988 0.5014; 0.8338 0.2481 0.5047; 0.6745 0.1631 0.7414; 0.8320 0.4135 0.7472; 0.6620 0.4990 0.9961; 0.8378 0.9217 0.2599; 0.6752 0.5009 0.5066; 0.8309 0.7512 0.5061; 0.6735 0.6686 0.7479; 0.8381 0.9207 0.7427", "In": "0.1620 0.4108 0.2463; 0.9957 0.4938 0.9896; 0.1603 0.7538 0.0003; 0.1595 0.7555 0.4956; 0.3348 0.9961 0.0035; 0.5044 0.2527 0.0055; 0.3364 0.0008 0.4917; 0.3301 0.1652 0.7405; 0.5062 0.4147 0.7444; 0.3382 0.6719 0.2423; 0.3339 0.4944 0.4939; 0.3333 0.6707 0.7500; 0.6702 0.9995 0.9988; 0.8308 0.4106 0.2520; 0.8314 0.7554 0.9965; 0.6684 0.6685 0.2515", "N": "0.9959 0.0021 0.1899; 0.1628 0.2297 0.1886; 0.9940 0.1684 0.4395; 0.1436 0.4109 0.4543; 0.9989 0.0070 0.6887; 0.1457 0.2547 0.6878; 0.9984 0.1712 0.9399; 0.1809 0.4050 0.9427; 0.9959 0.5199 0.1969; 0.1495 0.7622 0.2140; 0.9799 0.6564 0.4481; 0.1452 0.9329 0.4357; 0.9966 0.4990 0.6996; 0.1472 0.7603 0.7055; 0.9962 0.6642 0.9238; 0.1489 0.9300 0.9360; 0.3357 0.0003 0.2200; 0.5038 0.2436 0.2173; 0.3300 0.1885 0.4448; 0.5236 0.4116 0.4414; 0.3329 0.9789 0.7023; 0.5183 0.2384 0.6770; 0.3219 0.1731 0.9489; 0.4999 0.4296 0.9504; 0.3492 0.4876 0.1918; 0.5066 0.7723 0.1792; 0.3528 0.6780 0.4541; 0.5223 0.9094 0.4426; 0.3156 0.4904 0.7005; 0.5195 0.7546 0.6906; 0.3444 0.6586 0.9639; 0.5030 0.8996 0.9292; 0.6705 0.0007 0.2110; 0.8326 0.2316 0.1845; 0.6738 0.1632 0.4453; 0.8318 0.4123 0.4628; 0.6705 0.9991 0.6904; 0.8343 0.2485 0.6913; 0.6790 0.1722 0.9267; 0.8134 0.4053 0.9360; 0.6536 0.4926 0.1817; 0.8471 0.7641 0.2068; 0.6708 0.6647 0.4609; 0.8364 0.9177 0.4489; 0.6847 0.5091 0.6905; 0.8335 0.7547 0.6937; 0.6559 0.6583 0.9366; 0.8510 0.9287 0.9269"}}, "run_times": ["one phase's search with PET-MAD, and its r²SCAN+rVV10 relaxations in our DFT code (96 atoms): 189 s on 4 vCPUs (AMD EPYC).", "one phase's search with PET-MAD, and its r²SCAN+rVV10 relaxations in our DFT code (96 atoms): 113 s on 8 vCPUs (AMD EPYC).", "one phase's r²SCAN+rVV10 relaxations in our DFT code as a clamped film, with starts and steps from PET-MAD (96 atoms): 175 s on 8 vCPUs (AMD EPYC).", "r²SCAN+rVV10 relaxations and responses to fields and strains, for 1 phase, in our DFT code (96 atoms): 57 s on one H200.", "the phases relaxed again in r²SCAN, in our DFT code, with steps from PET-MAD (96 atoms): 62 s on 8 vCPUs (AMD EPYC).", "r²SCAN relaxations and responses to fields and strains, for 1 phase, in our DFT code (96 atoms): 37 s on one H200.", "the phases relaxed again in PBEsol, in our DFT code, with steps from PET-MAD (96 atoms): 76 s on 8 vCPUs (AMD EPYC).", "PBEsol relaxations and responses to fields and strains, for 1 phase, in our DFT code (96 atoms): 35 s on one H200.", "the phases relaxed again in LDA, in our DFT code, with steps from PET-MAD (96 atoms): 73 s on 8 vCPUs (AMD EPYC).", "LDA relaxations and responses to fields and strains, for 1 phase, in our DFT code (96 atoms): 29 s on one H200.", "HSE06 single points in our DFT code, with a search for lower electronic states (96 atoms): 10 s on one H200."]}